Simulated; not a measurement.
{"formula": "Rb2Np2PuSe6", "space_group": "C2/m", "property": "relaxed structure and formation energy", "method": {"name": "r²SCAN+rVV10", "program": "dft", "known_error": "On compounds of Pa to Cm in our tests, with or without rVV10, it missed over 50 measured formation enthalpies by 0.07 to 0.08 eV per atom and 147 volumes by 2.2% on average."}, "notes": ["A learned potential took the relaxation's first steps, and DFT finished it. No distortion of lower symmetry was looked for, except any that an order of spins or orbitals brings, so the crystal may be unstable against one.", "The hull is built from a list of measured and predicted phases of these elements, in the same method. Most of those were relaxed by a learned potential and then loosely by DFT, which in a few left the potential's cell as it was.", "In our tests the cohesive energies of Th to Cm missed by up to 1 eV per atom.", "The density takes Pu's mass number as 244.", "The states at the Fermi level are averaged over about 0.1 eV.", "A label such as Se1 counts that element's sites, in the structure's order.", "The formation energy is relative to bcc Rb, α-Np, distorted δ-Pu (not its usual form, antiferromagnetic in r²SCAN+rVV10, unlike the real metal) and trigonal Se.", "Our list of phases has no other structure of this formula, so none was compared.", "A partly filled 5f shell has several states in r²SCAN, and a calculation can end in one that is up to 0.1 eV per atom above the lowest, with another gap and another ranking of the magnetic orders.", "The moments on neptunium and plutonium are the spins alone, without the orbital moment, which opposes the spin and is usually as large or larger. The real moments on neptunium and plutonium, and their order, may be quite different, or they may vanish. With five 5f electrons plutonium's real moment is about 1 μB at most, and with six it is zero, so a larger spin here doesn't mean a larger real moment.", "Neptunium and plutonium have no stable isotopes, so this crystal is radioactive.", "r²SCAN+rVV10 can give a metal moments that are too large, or that the real one lacks, and can choose the wrong order."], "structure": {"cell": {"a": 7.33, "b": 12.65, "c": 8.371, "beta": 106.83}, "sites": [["Rb", "4g", 0, 0.167, 0], ["Np", "4h", 0, 0.3334, 0.5], ["Pu", "2c", 0, 0, 0.5], ["Se", "4i", 0.266, 0, 0.305], ["Se", "8j", 0.2319, 0.165, 0.6955]], "relaxed_in": "r²SCAN+rVV10", "before_relaxation": {"source": "a calculated one from the Alexandria database", "space_group": "C2/m", "cell": {"a": 7.299, "b": 12.661, "c": 8.492, "beta": 106.52}, "sites": [["Rb", "4g", 0, 0.1659, 0], ["Np", "4h", 0, 0.3338, 0.5], ["Pu", "2c", 0, 0, 0.5], ["Se", "4i", 0.2743, 0, 0.31], ["Se", "8j", 0.231, 0.1691, 0.6894]]}}, "values": {"formation_energy_eV_per_atom": -1.756, "energy_above_hull_meV_per_atom": 7, "cohesive_energy_eV_per_atom": 4.61, "band_gap_eV": 0.0, "states_at_fermi_level_per_eV_per_atom": 0.25, "unenhanced_sommerfeld_coefficient_mJ_per_K2_per_mol_of_atoms": 0.6, "density_g_per_cm3": 6.09, "volume_Å3_per_atom": 33.77, "magnetic_order": "antiferromagnetic", "kind_of_order_is_decided_in_this_method": true, "net_moment_μB_per_formula_unit": 0.0, "dimensions_of_bonding": 3, "is_polar": false, "nearest_neighbours_Å": {"Pu–Se": 2.88, "Np–Se": 2.9, "Rb–Se": 3.45}, "neighbours": {"Rb": "6 Se (4 at 3.45 and 2 at 3.46 Å) [RbSe₆ octahedron, angles 75 to 105°]", "Np": "6 Se (4 at 2.90 and 2 at 2.91 Å) [NpSe₆ octahedron, angles 86 to 94°]", "Pu": "6 Se at 2.88 Å [PuSe₆ octahedron, angles 86 to 94°]", "Se1": "1 Pu at 2.88 Å, 2 Np at 2.90 Å and 2 Rb at 3.45 Å", "Se2": "1 Pu at 2.88 Å, 2 Np at 2.90 and 2.91 Å and 2 Rb at 3.45 and 3.46 Å"}, "lowest_mixture_of_other_formulas": [{"formula": "RbPuSe2", "space_group": "R-3m", "share_of_atoms": 0.364, "formation_energy_eV_per_atom": -1.82, "structure_is_by_analogy": true}, {"formula": "RbNpSe2", "space_group": "R-3m", "share_of_atoms": 0.364, "formation_energy_eV_per_atom": -1.794, "structure_is_from": "Alexandria"}, {"formula": "NpSe2", "space_group": "Pbcm", "share_of_atoms": 0.273, "formation_energy_eV_per_atom": -1.643, "structure_is_by_analogy": true}], "energy_above_that_mixture_meV_per_atom": 7}, "notes_on_the_results": {"notes": ["Through its 6 Se, Np shares edges with 3 Np and 3 Pu. Through its 6 Se, Pu shares edges with 6 Np. That count leaves out Rb.", "r²SCAN puts the filled 5f levels of neptunium and plutonium too high and the empty ones too low, which can close a gap.", "A further run with spin–orbit coupling didn't finish."]}, "run_times": {"relaxation_and_ground_state": ["The learned potential PET-OMat, first guess at the structure, which DFT may not use (11 atoms): 8 s on 4 vCPUs (Intel Xeon).", "r²SCAN+rVV10 single point (11 atoms, 30 k-points, spin-polarised): 7.1 min on 4 vCPUs (Intel Xeon).", "r²SCAN+rVV10 single point, 19 runs (spin-polarised): from 61 s (11 atoms, 100 k-points, light settings) to 44 min (22 atoms, 64 k-points, light settings) on 16 vCPUs, summing to 2.8 h.", "r²SCAN+rVV10 single point, 4 runs (spin-polarised): from 12 min (11 atoms, 320 k-points) to 4.8 h (44 atoms, 80 k-points) on 32 vCPUs (Intel Xeon), summing to 7.5 h.", "r²SCAN+rVV10 relaxation, with its SCF unconverged, 6 runs (spin-polarised): from 1.8 min (11 atoms, 48 k-points) to 22 min (44 atoms, 80 k-points) on 16 vCPUs, summing to 66 min.", "r²SCAN+rVV10 relaxation, 3 runs (spin-polarised): from 7.9 min (11 atoms, 48 k-points, 6 steps) to 29 min (22 atoms, 24 k-points, 6 steps) on 16 vCPUs, summing to 60 min.", "r²SCAN+rVV10 relaxation, 3 runs (spin-polarised, 4 steps): from 30 min (11 atoms, 320 k-points) to 4.8 h (44 atoms, 80 k-points) on 32 vCPUs (Intel Xeon), summing to 6.9 h.", "r²SCAN+rVV10 single point, with its SCF unconverged, 3 runs (spin-polarised): from 18 min (44 atoms, 25 k-points, light settings) to 43 min (44 atoms, 80 k-points) on 16 vCPUs, summing to 80 min.", "r²SCAN+rVV10 single point with band energies, with its SCF unconverged (44 atoms, 80 k-points, bands at 62 k-points, spin-polarised): 66 min on 32 vCPUs (Intel Xeon).", "r²SCAN+rVV10 single point with band energies (44 atoms, 80 k-points, bands at 62 k-points, spin-polarised): 2.1 h on 32 vCPUs (Intel Xeon).", "r²SCAN+rVV10 single point with density of states, with its SCF unconverged (44 atoms, 16 k-points, 128-point k-mesh for the density of states, spin-polarised): 11 min on 16 vCPUs (Intel Xeon).", "r²SCAN+rVV10 single point with density of states (44 atoms, 16 k-points, 128-point k-mesh for the density of states, spin-polarised): 72 min on 32 vCPUs (Intel Xeon).", "r²SCAN+rVV10+SOC single point with density of states, with its SCF unconverged, 2 runs (44 atoms, 16 k-points, 128-point k-mesh for the density of states): 4.8 to 4.9 h each on 16 vCPUs (Intel Xeon).", "r²SCAN+rVV10+SOC single point with density of states, out of memory (44 atoms, 16 k-points, 128-point k-mesh for the density of states): 2 s on 32 vCPUs (Intel Xeon).", "Together these used 862 vCPU-hours."]}}